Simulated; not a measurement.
{"formula": "Ti3VN4", "space_group": "Cmmm", "property": "magnetic ground state among collinear orders", "method": {"name": "r²SCAN", "program": "dft", "known_error": "On metals of V to Ni other than oxides and halides in our tests, it told rightly whether a magnet has a net moment or is an antiferromagnet in 82 of 96, made strong magnets' net moments 14% too large on average, and gave moments to 13 of 22 that have no magnetic order. Its competing phases and elements may have used one too. Put on one zero, their energies agreed within 0.13 meV per atom in nine of ten, but about one magnetic run in fifty ended in another state."}, "notes": ["The moments are spins alone, and a site's is that within a sphere whose radius is about 0.4 of its atom's shortest bond.", "A label such as Ti1 counts that element's sites, in the structure's order.", "r²SCAN can give a metal moments that are too large, or that the real one lacks, and can choose the wrong order."], "caution": "Some of these results are doubtful; see the notes after them.", "structure": {"cell": {"a": 5.97, "b": 8.435, "c": 2.982}, "sites": [["Ti", "2a", 0, 0, 0], ["Ti", "4f", 0.25, 0.25, 0.5], ["V", "2b", 0.5, 0, 0], ["N", "4h", 0.2469, 0, 0.5], ["N", "4i", 0, 0.2493, 0]], "relaxed_in": "r²SCAN", "starting_structure": "a calculated one from the Alexandria database"}, "values": {"magnetic_order": "antiferromagnetic", "kind_of_order_is_decided_in_this_method": true, "net_moment_μB_per_formula_unit": 0.0, "site_moments_μB": {"Ti1": [0.24, -0.24], "V": [1.44, -1.44]}, "list_of_orders": [{"order": "the ground state's order (spins opposed in all of the V–V pairs at 2.99 Å and all at 5.16 Å)", "energy_meV_per_magnetic_atom": -72}, {"order": "spins opposed in all of the V–V pairs at 2.99 Å and 3/4 at 5.16 Å", "energy_meV_per_magnetic_atom": -38}, {"order": "spins opposed in all of the V–V pairs at 2.99 Å and half at 5.16 Å", "energy_meV_per_magnetic_atom": -21}, {"order": "parallel spins on V with Ti1 opposed", "energy_meV_per_magnetic_atom": 0}]}, "ground_state": {"method": "r²SCAN", "program": "dft", "energy_above_hull_meV_per_atom": 10}, "notes_on_the_results": {"notes": ["By their coarse meshes of k-points, the list's energies can be several meV off.", "Spins are opposed in all of the V–V pairs at 2.98 Å. The pairs that N bridges at over 140° are Ti–N–V at 4.22 Å (179 to 180°), all opposed.", "This is the lowest state found from nine collinear starts. The list's distances and energies, per V, are from rougher runs with fewer k-points, on the structure relaxed from parallel spins. With the two compared states relaxed and with the full k-points, this state lies 79 meV per V below the state whose large V spins are parallel. The list leaves out further states, from +18.5 up."]}}